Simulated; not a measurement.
{"formula": "VMn3Ru4", "space_group": "Pmmm", "property": "magnetocrystalline anisotropy and orbital moments", "method": {"name": "r²SCAN with spin–orbit coupling, in the projected form, by second variation, summed by tetrahedra", "program": "dft", "known_error": "On 20 ferromagnetic metals in our tests, given their measured structures and orders, it had the measured easy direction for 16 and the anisotropy constant within a factor of two for 10, but another order can reverse its sign. r²SCAN has no unique form for spins that can tilt. On 60 random magnets with small cells, in the DFT code but with smearing, older PAW data and coarser k-meshes, the spin–orbit part in its multicollinear form, which we trust less, differed from the projected form's by a median of 21%, and had the other sign for 6. In the projected form, second variation came within 10% of self-consistent runs for 56 of the 58 of those that had both."}, "notes": ["The anisotropy field is 2K/M, the magnetic hardness is √(K/μ₀M²), and the bound on the energy product is for a coercivity as large as that field.", "The anisotropy is for 0 K, and includes the dipolar energy. We haven't tested the orbital moments against measurements.", "An element's sites are numbered as they come in the structure.", "The remaining notes are on the crystal's structure and ground state.", "r²SCAN can give a metal moments that are too large, or that the real one lacks, and can choose the wrong order.", "r²SCAN's large moments on Mn made several metals' volumes over 5% too large in our tests."], "structure": {"cell": {"a": 3.014, "b": 4.228, "c": 8.446}, "sites": [["V", "1a", 0, 0, 0], ["Mn", "1c", 0, 0, 0.5], ["Mn", "2r", 0, 0.5, 0.2524], ["Ru", "1f", 0.5, 0.5, 0], ["Ru", "1h", 0.5, 0.5, 0.5], ["Ru", "2s", 0.5, 0, 0.2411]], "relaxed_in": "r²SCAN", "starting_structure": "a calculated one from the Alexandria database"}, "values": {"anisotropy_constant_MJ_per_m3": 0.16, "anisotropy_energy_meV_per_magnetic_atom": 0.036, "easy_axis": "c", "hard_axis": "a", "direction_is_clear_of_the_k_point_error": true, "anisotropy_field_T": 0.36, "magnetic_hardness_parameter": 0.4, "bound_on_the_energy_product_kJ_per_m3": 216, "spin_magnetisation_T": 1.12, "orbital_moments_μB": {"spins along c": {"Mn1": 0.022, "Mn2": 0.026, "Ru1": 0.018, "Ru2": 0.051, "Ru3": 0.033}, "spins along b": {"Mn1": 0.019, "Mn2": 0.027, "Ru1": 0.028, "Ru2": 0.043, "Ru3": 0.025}}}, "ground_state": {"method": "r²SCAN", "program": "dft", "energy_above_hull_meV_per_atom": 0, "magnetic_order": "ferromagnetic"}, "notes_on_the_results": {"notes": ["Spin–orbit coupling is added to the collinear state by second variation. In r²SCAN the spin moments within atomic spheres are V 0.13, Mn1 3.59, Mn2 3.46, Ru1 −0.11, Ru2 −0.09, Ru3 −0.06 μB.", "The easiest direction is c. Spins along b cost 0.0357 meV per magnetic atom more, and along a, the hardest, 0.0401. The barrier between the first two is K = 0.159 MJ/m³, to within about 0.029 from the k-points and how they are summed.", "In meV per magnetic atom, the energy along b less that along c is made of +0.051 from spin–orbit coupling in second variation with smearing, +0.002 from removing the smearing and −0.017 from the dipolar fields between the atoms (without a sample's shape). Half the change in each element's spin–orbit energy is V −0.003, Mn −0.009, Ru +0.060. That splits what two elements cause together equally between them, and would add up to the first part if second order were exact.", "Orbital moments are means over a site's atoms, projected on orthogonalised (Löwdin) atomic orbitals, in second variation, and positive where parallel to the atom's spin.", "The dipolar part is summed over the spin density of the run without spin–orbit coupling. It leaves out each atom's field on itself, taking an atom to be all the points that lie nearest to it.", "In its projected form, r²SCAN sees the spin density only along the direction that is being tested, so a tilt of the spins away from that direction has no exchange field.", "The finest k-mesh has 13,230 points. The directions' energies are summed on it by tetrahedra, which have no smearing but converge more slowly with the k-mesh. The density, the spin and orbital moments and the elements' shares have a Gaussian smearing of 0.1 eV. The PAW data and the cutoff, of 528 eV, are the defaults of the DFT code."]}, "run_times": {"this_property": ["r²SCAN single point (8 atoms, 490 k-points, spin-polarised): 27 s on 4 vCPUs (Intel Xeon).", "NumPy and SciPy, dipolar sum over the spin density: 4 s on 4 vCPUs (Intel Xeon).", "r²SCAN single point with force-theorem magnetic anisotropy, continued from the converged state, 2 runs (8 atoms, 490 k-points, spin-polarised): 5.5 min (3,920-point k-mesh for the non-self-consistent bands) and 13 min (13,230-point k-mesh for the non-self-consistent bands) on 4 vCPUs (Intel Xeon).", "Together these used 78 vCPU-minutes."]}}